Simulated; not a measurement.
{"fragment": "RuF5", "formula": "RuF5", "face": "CsCl-type RuSi(110)", "about": "Part of a network of reactions for the thermal atomic layer deposition of RuSi on itself. The slab was cut from the crystal at rev-vdW-DF2's lattice (a = 2.931 Å), and is 6.3 Å thick, with its lowest 50% of atoms held and Ru and Si outermost. In rev-vdW-DF2 it had the lowest surface energy of 8 endings of 5 low-index faces that aren't polar, each in its smallest cell, at chemical potentials midway between those of the film's equilibria with its two neighbouring solids. In rev-vdW-DF2's tests of this slab with Cl, CO and an adatom, a finer k-mesh than the energies' moved an energy of adsorption by up to 0.03 eV (1.5%), a wider cell (where the site was the same) by 0.02 eV (1.1%), and more held layers by 0.04 eV (2.2%), where the percentages are of those energies' mean size. The film is taken to be this form of the crystal, though it may grow in another, or be amorphous.", "method": "Plane-wave PAW DFT. rev-vdW-DF2 made the structures and vibrations, from starts that learned potentials proposed, and r²SCAN+rVV10, optB88-vdW and RPBE are single points on those structures. optB88-vdW is close kin to rev-vdW-DF2, so their agreement shows little, and RPBE has no dispersion, so it binds large fragments too weakly. A star marks what is adsorbed. Each fragment is alone in its cell on a clean face, where a film that grows is crowded and rough. Energies are electronic, with no zero-point energy unless they say so. The slab is Ru32Si32, with its lowest 32 atoms held, in a cell of 0.97 nm² by 25 Å, with a dipole correction. Its k-mesh is 2×2 shifted for structures and 3×3 for energies, which are extrapolated from a Gaussian smearing of 0.2 eV. Each energy had a search for lower electronic states. rev-vdW-DF2's also tested for a magnet, and the other methods have spin only where it found one. Free molecules and solids were relaxed in rev-vdW-DF2 too, in cells and meshes of their own, and each method has one cutoff for them and the slab. Atoms count as bonded within 1.22 times the sum of their covalent radii plus 0.1 Å, and hollows of different stacking aren't told apart. Wavenumbers are with the slab held still, so by the reduced mass the stretch of a bond to one of its atoms is too low, by up to about half where that atom is much the lighter.", "search": "The learned potential PET-MAD relaxed 112 starts, which were made by bringing the free molecule down onto the face, and as that could put its centre on the slab, 72 more that were docked. It then tried 96 changes to the lowest. Another learned potential relaxed 144 more starts. DFT relaxed 5 of the proposed structures.", "known_errors": ["Against 9 binding energies of H, O and small molecules on Ru, Rh and Ir, derived from measurements, the mean absolute error was 0.33 eV (29% of the mean size) in rev-vdW-DF2, 0.49 (43%) in r²SCAN+rVV10, 0.33 (29%) in optB88-vdW and 0.29 (25%) in RPBE. In rev-vdW-DF2, all of them were too strong. RPBE's error is mostly that of NH₃ and two alkanes, which it binds too weakly or not at all. In rev-vdW-DF2, 7 differences between them of over 0.2 eV (0.61 on average) were 25% off, and 100% had the right sign. So rev-vdW-DF2 missed our pass mark (0.2 eV and 25%, with differences under 50% off and 85% right in sign). Trends between faces are barely tested. No measured case had a halogen, a precursor or a large ligand, or was on Mo or a compound.", "In all 26 whole reactions that were checked against tabulated enthalpies (of metal halides, carbonyls and RuO₄), all four methods put the way from the gaseous precursor to the film too far uphill, by a mean 1.6 to 1.9 eV a molecule (47% to 57% of the mean size). Their spread doesn't show this error, and how it's shared among the steps is unknown.", "A random 75 early fragments were searched again, about three times as hard and from another seed. In rev-vdW-DF2 that found a state over 0.1 eV lower (3% of a mean formation energy) in 6 of them, by at most 0.8 eV. The larger ones among them had had about 50 to 65 starts on PET-MAD, where later ones have 112."], "first_starts_that_became_something_else_on_PET-MAD": {"RuF4* + F*": 2}, "adsorption_energy_eV": {"reaction": "RuF5(g) → RuF5*", "unpaired_electrons_in_the_gas": 3, "rev-vdW-DF2": -4.15, "r²SCAN+rVV10": -4.54, "optB88-vdW": -4.68, "RPBE": -3.16, "range": "1.52 eV, 37% of their mean size (0.53 eV without RPBE)", "signs": "agree"}, "formation_energy_eV": {"reaction": "Ru(solid) + 5 HF(g) → RuF5* + 2.5 H2(g)", "rev-vdW-DF2": 0.25, "r²SCAN+rVV10": -0.49, "optB88-vdW": -0.66, "RPBE": 1.0, "range": "1.66 eV, 277% of their mean size (0.91 eV without RPBE)", "signs": "differ"}, "desorption": {"about": "Whole, by detailed balance with an ideal gas, assuming that every collision sticks with no barrier, on 15 sites a nm². It may react sooner. The adsorbate's atoms vibrate harmonically on a rigid slab, with imaginary modes and those under 50 cm⁻¹ raised to that, which understates the entropy of what is loosely bound.", "°C": [200, 300, 400], "rev-vdW-DF2_zero_point_change_on_adsorbing_eV": -0.03, "free_energy_of_adsorption_at_10_Pa_eV": {"rev-vdW-DF2": [-2.93, -2.69, -2.45], "r²SCAN+rVV10": [-3.32, -3.08, -2.84], "optB88-vdW": [-3.46, -3.21, -2.97], "RPBE": [-1.94, -1.7, -1.46]}, "log10_rate_constant_per_s": {"rev-vdW-DF2": [-27.5, -19.9, -14.7], "r²SCAN+rVV10": [-31.6, -23.4, -17.6], "optB88-vdW": [-33.1, -24.5, -18.6], "RPBE": [-17.0, -11.2, -7.3], "range": [16.1, 13.3, 11.3], "range_without_RPBE": [5.6, 4.6, 3.9]}}, "in_rev-vdW-DF2": {"bonded": "Ru to 1 Ru; F to 1 Si (×4)", "bonds_to_the_slab_Å": {"Ru1–Ru(s)": [2.5], "F3–Si(s)": [1.7], "F4–Si(s)": [1.7], "F5–Si(s)": [1.7], "F6–Si(s)": [1.7]}, "own_bonds_Å": {"Ru1–F2": 1.9, "Ru1–F3": 2.39, "Ru1–F4": 2.39, "Ru1–F5": 2.38, "Ru1–F6": 2.4}, "bader_charge_e": -2.7, "bader_charges_e": {"Ru1": 1.2, "F2": -0.55, "F3": -0.84, "F4": -0.84, "F5": -0.84, "F6": -0.84}, "work_function_eV": {"clean": 5.14, "with_it": 6.36}, "d_band_centre_of_the_bonded_atoms_when_clean_eV": -1.33, "moment_of_the_cell_μB": 2.73, "largest_move_of_a_slab_atom_Å": 0.51, "wavenumbers_cm-1": "40 48 54 56 84 135 140 140 150 169 189 206 215 484 488 495 496 590", "poses_and_their_eV_above_it_on_the_structures_mesh": [["Ru to 1 Ru; F to 1 Si (×4)", 0.0], ["Ru to 2 Ru and 2 Si; F to 1 Ru (×2); F to 1 Si (×2)", 0.13], ["Ru to 2 Ru and 1 Si; F to 1 Si; F to 1 Ru (×3)", 0.37], ["Ru to 2 Ru and 1 Si; F to 1 Ru (×4)", 0.63]], "structure_Å": "Ru1 0.00 0.00 2.37; F2 0.01 0.01 4.27; F3 -0.70 2.27 2.20; F4 -2.39 -0.09 2.19; F5 0.71 -2.27 2.20; F6 2.39 0.10 2.20; Ru(s) 0.00 0.01 -0.13; Si(s) -0.87 2.36 0.51; Si(s) -2.51 0.05 0.51; Si(s) 0.88 -2.35 0.51; Si(s) 2.51 -0.04 0.51"}, "doubts": ["Some of these results are doubtful; see the notes after them."], "notes_on_the_results": {"doubts": ["In DFT 1 of its 5 starts didn't stay whole, and the lowest of those became RuF4* + F*, so this minimum may be a high and short-lived one, whose energy is no guide to how strongly the face binds it."]}, "run_times": ["a search for a fragment's poses with the learned potential PET-MAD (70 atoms): 726 s on 16 vCPUs (Intel Xeon).", "relaxations with a learned potential, and not DFT (70 atoms): 27 s on one shared H100.", "rev-vdW-DF2 relaxation of a slab, 6 runs (64 to 70 atoms): 22 to 318 s each on 16 vCPUs (AMD EPYC, Intel Xeon).", "rev-vdW-DF2 single point on a slab, with a search for lower electronic states, 3 runs (64 to 70 atoms): 13 to 243 s each on 16 vCPUs (AMD EPYC).", "r²SCAN+rVV10 single point on a slab, with a search for lower electronic states, 2 runs (64 to 70 atoms): 79 to 292 s each on 16 vCPUs (AMD EPYC).", "optB88-vdW single point on a slab, with a search for lower electronic states, 2 runs (64 to 70 atoms): 22 to 391 s each on 16 vCPUs (AMD EPYC).", "RPBE single point on a slab, with a search for lower electronic states, 2 runs (64 to 70 atoms): 19 to 398 s each on 16 vCPUs (AMD EPYC, Intel Xeon).", "rev-vdW-DF2 force constants of an adsorbate by finite differences in the DFT code (70 atoms): 468 s on 16 vCPUs (AMD EPYC)."]}